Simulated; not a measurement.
{"formula": "Y6C2NTe3", "space_group": "C2/m", "property": "plasma frequency and Fermi velocity", "method": {"name": "r²SCAN", "program": "The DFT code and BoltzTraP2 26.3.1", "known_error": "In our tests on 28 metals, its plasma frequencies missed the measured ones by 13% in the median and were mostly too high, most of all in the magnets Fe and FeSn, at 1.7 and 2.6 times the measured."}, "notes": ["BoltzTraP2 interpolated the bands from 597 irreducible k-points. The sums over the Fermi surface are at 300 K, without spin–orbit coupling. The plasma frequency is Drude's, unscreened. All electrons are taken to have one mean free path λ, which isn't calculated. Correlations that make electrons heavier are left out."], "values": {"plasma_frequency_eV": 2.62, "rms_fermi_velocity_1e5_m_per_s": 4.67, "resistivity_times_mean_free_path_1e-16_ohm_m2": 35.4, "lowest_plasma_frequency_eV": 1.68, "highest_plasma_frequency_eV": 3.02, "resistivity_times_mean_free_path_along_best_axis_1e-16_ohm_m2": 28.0, "resistivity_times_mean_free_path_along_worst_axis_1e-16_ohm_m2": 71.7}, "structure": {"cell": {"a": 6.621, "b": 11.466, "c": 7.269, "beta": 107.65}, "sites": [["Y", "4i", 0.2708, 0, 0.8119], ["Y", "8j", 0.2291, 0.1667, 0.1878], ["C", "4g", 0, 0.3333, 0], ["N", "2a", 0, 0, 0], ["Te", "2d", 0, 0.5, 0.5], ["Te", "4h", 0, 0.167, 0.5]], "relaxed_in": "r²SCAN", "starting_structure": "a calculated one from the Alexandria database"}, "ground_state": {"method": "r²SCAN", "program": "dft", "energy_above_hull_meV_per_atom": 46, "magnetic_order": "none"}, "notes_on_the_results": {"notes": ["The plasma frequency is 3.02 eV along b, 2.95 along a and 1.68 normal to the ab plane, with a root mean square of 2.62. On their own k-mesh, these sums have 0.26 states per eV and atom at the Fermi level.", "The resistivity times λ is 28.0 × 10⁻¹⁶ Ω m² along b, 28.4 at 2° from a and 71.7 at 2° from the normal to the ab plane, with a harmonic mean of 35.4."]}, "run_times": {"this_property": ["r²SCAN single point with band energies, 5 runs (12 atoms, 180 k-points): from 12 s (bands at 88 k-points) to 25 s (bands at 597 k-points) on 16 vCPUs (AMD EPYC), summing to 1.7 min.", "BoltzTraP2, band interpolation and Boltzmann transport, 3 runs (12 atoms, 5 bands): from 3 s (88 irreducible k-points) to 4 s (597 irreducible k-points) on 4 vCPUs (AMD EPYC), summing to 10 s.", "Together these used 28 vCPU-minutes."]}}